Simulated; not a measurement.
{"formula": "Cs3Cu2HgF9", "space_group": "P-3m1", "property": "relaxed structure and formation energy", "method": {"name": "r²SCAN", "program": "dft", "known_error": "On oxides and halides in our tests, it missed measured formation enthalpies by 0.07 eV per atom and volumes by 1% on average. Its competing phases and elements may have used any of our builds. Put on one zero, their energies agreed within 0.13 meV per atom in nine of ten, but about one magnetic run in fifty ended in another state."}, "notes": ["A learned potential took the relaxation's first steps, and DFT finished it. No distortion of lower symmetry was looked for, except any that an order of spins or orbitals brings, so the crystal may be unstable against one.", "The values with spin–orbit coupling rest on a further run, with no atom moved and the spins started along c. All the others leave it out.", "The hull is built from a list of measured and predicted phases of these elements, in the same method. Most of those were relaxed by a learned potential and then loosely by DFT, which in a few left the potential's cell as it was.", "In our tests the cohesive energies of 22 transition metals missed by 0.4 eV per atom on average, and a compound carries its elements' errors in proportion.", "The states at the Fermi level are averaged over about 0.1 eV.", "A label such as Cs1 counts that element's sites, in the structure's order.", "The formation energy is relative to bcc Cs, fcc Cu, solid Hg and F₂ molecules.", "Our list of phases has no other structure of this formula, so none was compared.", "Without a U, r²SCAN can turn an insulating oxide or halide with moments into a metal.", "r²SCAN can give a metal moments that are too large, or that the real one lacks, and can choose the wrong order."], "caution": "Some of these results are doubtful; see the notes after them.", "values": {"formation_energy_eV_per_atom": -2.261, "energy_above_hull_meV_per_atom": 52, "cohesive_energy_eV_per_atom": 3.47, "band_gap_eV": 0.0, "states_at_fermi_level_per_eV_per_atom": 0.13, "unenhanced_sommerfeld_coefficient_mJ_per_K2_per_mol_of_atoms": 0.32, "density_g_per_cm3": 6.23, "volume_Å3_per_atom": 15.95, "magnetic_order": "ferromagnetic", "kind_of_order_is_decided_in_this_method": false, "net_moment_μB_per_formula_unit": 2.0, "formation_energy_with_spin_orbit_eV_per_atom": -2.257, "band_gap_with_spin_orbit_eV": 0.0, "states_at_fermi_level_with_spin_orbit_per_eV_per_atom": 0.14, "dimensions_of_bonding": 3, "is_polar": false, "nearest_neighbours_Å": {"Cu–F": 2.04, "Hg–F": 2.34, "Cs–F": 3.01}, "neighbours": {"Cs1": "12 F (6 at 3.01 and 6 at 3.04 Å) [CsF₁₂ cuboctahedron]", "Cs2": "12 F (6 at 3.05, 3 at 3.06 and 3 at 3.09 Å) [CsF₁₂ cuboctahedron]", "Cu": "6 F (3 at 2.04 and 3 at 2.09 Å) [CuF₆ octahedron]", "Hg": "6 F at 2.34 Å [HgF₆ octahedron]", "F1": "2 Cu at 2.09 Å (180° apart) and 4 Cs (2 at 3.04 and 2 at 3.06 Å)", "F2": "1 Cu at 2.04 Å, 1 Hg at 2.34 Å (Cu–F–Hg 180°) and 4 Cs (1 at 3.01, 2 at 3.05 and 1 at 3.09 Å)"}, "shortest_distances_of_other_pairs_Å": {"Cs–Cu": 3.63, "Cs–Hg": 3.72}, "lowest_mixture_of_other_formulas": [{"formula": "Cs2CuHgF6", "space_group": "I4/mmm", "share_of_atoms": 0.667, "formation_energy_eV_per_atom": -2.292, "structure_is_from": "our own calculations"}, {"formula": "CsCuF3", "space_group": "I4/mcm", "share_of_atoms": 0.333, "formation_energy_eV_per_atom": -2.352, "structure_is_by_analogy": true}], "energy_above_that_mixture_meV_per_atom": 52}, "structure": {"cell": {"a": 6.078, "c": 7.478}, "sites": [["Cs", "1a", 0, 0, 0], ["Cs", "2d", "1/3", "2/3", 0.3347], ["Cu", "2d", "1/3", "2/3", 0.8492], ["Hg", "1b", 0, 0, 0.5], ["F", "3e", 0.5, 0, 0], ["F", "6i", 0.1785, 0.8215, 0.6861]], "relaxed_in": "r²SCAN", "before_relaxation": {"source": "a calculated one from the Alexandria database", "space_group": "P-3m1", "cell": {"a": 6.177, "c": 7.598}, "sites": [["Cs", "1a", 0, 0, 0], ["Cs", "2d", "1/3", "2/3", 0.3333], ["Cu", "2d", "1/3", "2/3", 0.8482], ["Hg", "1b", 0, 0, 0.5], ["F", "3e", 0.5, 0, 0], ["F", "6i", 0.1782, 0.8218, 0.6854]]}}, "notes_on_the_results": {"notes": ["Another state ties with parallel spins, which are shown by convention.", "Through its 6 F, Cu shares corners with 3 Cu (Cu–F–Cu 180°) and 3 Hg. Through its 6 F, Hg shares corners with 6 Cu. That count leaves out Cs.", "The magnetic order is undecided, since the lowest states are too close to rank with confidence.", "The Cu ions lie on a symmetry axis and, by a rough count from the net moment, may have their d level partly filled, and no run started from a Jahn–Teller distortion that alternates from ion to ion. So r²SCAN could have missed a gap that needs such a distortion, or an order of the orbitals or charges.", "Its Fermi level lies about 0.7 eV below a gap of about 0.7 eV, with 2 holes between them for every 15 atoms."]}, "run_times": {"relaxation_and_ground_state": ["The learned potential PET-MAD, first guess at the structure, which DFT may not use (15 atoms): 15 s on 4 vCPUs (AMD EPYC).", "r²SCAN single point, 4 runs (15 atoms): from 15 s (36 k-points, spin-polarised) to 39 s (144 k-points, spin-polarised, light settings) on 4 vCPUs (Intel Xeon), summing to 1.8 min.", "r²SCAN single point, 13 runs (spin-polarised): from 9 s (15 atoms, 384 k-points, light settings) to 1.9 min (60 atoms, 128 k-points) on 16 vCPUs, summing to 6.9 min.", "r²SCAN relaxation, 4 runs (spin-polarised): from 17 s (15 atoms, 144 k-points, 5 steps) to 4.6 min (60 atoms, 40 k-points, 11 steps) on 16 vCPUs (Intel Xeon), summing to 12 min.", "r²SCAN single point with band energies, 5 runs (15 atoms, 8×8×8 k-mesh, spin-polarised): from 26 s (bands at 11 k-points) to 43 s (bands at 117 k-points) on 16 vCPUs, summing to 2.5 min.", "r²SCAN single point with density of states (15 atoms, 100 k-points, 800-point k-mesh for the density of states, spin-polarised): 35 s on 16 vCPUs (Intel Xeon).", "r²SCAN+SOC single point with density of states (15 atoms, 100 k-points, 800-point k-mesh for the density of states): 64 s on 16 vCPUs (Intel Xeon).", "Together these used 6.2 vCPU-hours."]}}